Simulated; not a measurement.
{"formula": "Ba8Sn4S15", "space_group": "Pca2_1", "property": "the gap, split-off energies, and Rashba and valley splittings of an insulator", "method": {"name": "a study of the band edges with spin–orbit coupling, starting from the crystal as relaxed in r²SCAN+rVV10", "program": "dft", "settings": {"functional": "r2SCAN"}, "run_in": "r²SCAN with spin–orbit coupling", "as_run": ["The DFT code calculated the crystal again in r²SCAN with spin–orbit coupling, self-consistently and with no atom moved."], "in_general": "The DFT code finds the band edges self-consistently with spin–orbit coupling, on the ground state's structure. A Rashba or other linear coefficient is half the slope at which the spins' branches part, from where time reversal joins them. In r²SCAN, split-off energies lie typically 5% under the measurements in Carrier and Wei (arXiv:cond-mat/0403409). One giant Rashba splitting matches Sakano's photoemission (arXiv:1205.3005). The gaps are too narrow. The DFT code gives the levels and spins. Our own scripts take their differences and slopes, and take the crystal field out of a split-off energy by Hopfield's model."}, "notes": ["The DFT code calculated the crystal again in r²SCAN with spin–orbit coupling, self-consistently and with no atom moved."], "structure": {"cell": {"a": 28.713, "b": 8.502, "c": 25.44}, "sites": [["Ba", "4a", 0.0124, 0.1562, 0], ["Ba", "4a", 0.0189, 0.5535, 0.1419], ["Ba", "4a", 0.0206, 0.0613, 0.3118], ["Ba", "4a", 0.0238, 0.3532, 0.4622], ["Ba", "4a", 0.1065, 0.743, 0.3748], ["Ba", "4a", 0.1177, 0.7972, 0.7203], ["Ba", "4a", 0.1238, 0.4201, 0.9068], ["Ba", "4a", 0.1283, 0.294, 0.7208], ["Ba", "4a", 0.1315, 0.9075, 0.1936], ["Ba", "4a", 0.1315, 0.945, 0.5398], ["Ba", "4a", 0.138, 0.3939, 0.2538], ["Ba", "4a", 0.1386, 0.7549, 0.0363], ["Ba", "4a", 0.2231, 0.5637, 0.4544], ["Ba", "4a", 0.2251, 0.0829, 0.9893], ["Ba", "4a", 0.2421, 0.446, 0.1233], ["Ba", "4a", 0.248, 0.9491, 0.3214], ["Sn", "4a", 0.0038, 0.0582, 0.1525], ["Sn", "4a", 0.0065, 0.5622, 0.305], ["Sn", "4a", 0.1182, 0.3267, 0.0716], ["Sn", "4a", 0.1217, 0.9104, 0.8892], ["Sn", "4a", 0.1262, 0.4288, 0.5617], ["Sn", "4a", 0.1434, 0.1659, 0.4021], ["Sn", "4a", 0.2369, 0.4341, 0.8092], ["Sn", "4a", 0.2433, 0.9205, 0.6369], ["S", "4a", 0.0191, 0.2694, 0.8748], ["S", "4a", 0.0419, 0.0666, 0.7185], ["S", "4a", 0.0438, 0.765, 0.6034], ["S", "4a", 0.0448, 0.5339, 0.7403], ["S", "4a", 0.0495, 0.8954, 0.0952], ["S", "4a", 0.0568, 0.7402, 0.8784], ["S", "4a", 0.0588, 0.4939, 0.0166], ["S", "4a", 0.0605, 0.2071, 0.2005], ["S", "4a", 0.0623, 0.3918, 0.3472], ["S", "4a", 0.0631, 0.2563, 0.5773], ["S", "4a", 0.0652, 0.0273, 0.4364], ["S", "4a", 0.0646, 0.7094, 0.2567], ["S", "4a", 0.1061, 0.6038, 0.4897], ["S", "4a", 0.1135, 0.0775, 0.9656], ["S", "4a", 0.134, 0.5499, 0.1395], ["S", "4a", 0.1374, 0.0475, 0.3088], ["S", "4a", 0.1432, 0.047, 0.8114], ["S", "4a", 0.1543, 0.5561, 0.6386], ["S", "4a", 0.1633, 0.5557, 0.7987], ["S", "4a", 0.1695, 0.0408, 0.6489], ["S", "4a", 0.1842, 0.4247, 0.0141], ["S", "4a", 0.1885, 0.7681, 0.9217], ["S", "4a", 0.1893, 0.9263, 0.4318], ["S", "4a", 0.1918, 0.2837, 0.5289], ["S", "4a", 0.1925, 0.091, 0.1125], ["S", "4a", 0.199, 0.6059, 0.3305], ["S", "4a", 0.2323, 0.2789, 0.8878], ["S", "4a", 0.2357, 0.7609, 0.2096], ["S", "4a", 0.2423, 0.773, 0.5555], ["S", "4a", 0.2451, 0.2661, 0.2372]], "relaxed_in": "r²SCAN+rVV10", "starting_structure": "a measured one from the Crystallography Open Database"}, "values": {"band_gap_with_spin–orbit_coupling_in_r²SCAN_in_eV": 2.35, "split-off_energy_of_the_valence_edge_in_r²SCAN_in_eV": null, "spin_splitting_at_the_valence_edge_in_r²SCAN_in_meV": 0, "linear_coefficient_of_the_valence_edge's_spin_splitting_in_r²SCAN_in_eV_Å": 0.0, "share_of_Rashba's_pattern_in_the_valence_edge's_spins_in_r²SCAN_in_%": 0, "share_of_the_valence_edge's_spins_on_one_axis_in_r²SCAN_in_%": null, "overall_share_of_the_valence_edge's_spins_on_one_axis_in_r²SCAN_in_%": null, "split-off_energy_of_the_conduction_edge_in_r²SCAN_in_eV": null, "spin_splitting_at_the_conduction_edge_in_r²SCAN_in_meV": 0, "linear_coefficient_of_the_conduction_edge's_spin_splitting_in_r²SCAN_in_eV_Å": 0.02, "share_of_Rashba's_pattern_in_the_conduction_edge's_spins_in_r²SCAN_in_%": 0, "share_of_the_conduction_edge's_spins_on_one_axis_in_r²SCAN_in_%": null, "overall_share_of_the_conduction_edge's_spins_on_one_axis_in_r²SCAN_in_%": null, "valley_splitting_of_the_valence_edge_in_r²SCAN_in_meV": 0}, "notes_on_the_results": {"notes": ["Band gap with the coupling: 2.35 eV, indirect, from a point near k = (0, 0.33, 0) to Γ, against 2.35 eV without it. At the conduction edge's k-point the direct gap is only 17 meV wider. Here k is in the reciprocal axes of the conventional cell.", "Without the coupling, neither edge is a threefold level that lies clear of the other bands, so no split-off energy is given.", "Spins at the valence edge: the band's two branches lie within 1 meV of each other. Near the zone-boundary point k = (0, 0.5, 0) they have no splitting that is linear in k, or one with a coefficient under 0.05 eV Å.", "Spins at the conduction edge: the band's two branches lie within 1 meV of each other. Near Γ they have no splitting that is linear in k, or one with a coefficient under 0.05 eV Å. The fit gives about 0.017, which is too small for this tool to resolve."]}, "run_times": {"this_calculation": ["r²SCAN single point, 2 runs (216 atoms): 3.0 min (3 k-points) and 6.0 min (6 k-points) on 16 vCPUs.", "r²SCAN single point with band energies, 2 runs (216 atoms, 3 k-points): 16 min (bands at 17 k-points) and 20 min (bands at 15 k-points) on 16 vCPUs (Intel Xeon).", "r²SCAN+SOC single point with band energies (216 atoms, 3 k-points, with a search for the band edges over many further k-points): 3.4 h on 32 vCPUs (AMD EPYC).", "Together these used 121 vCPU-hours."]}}